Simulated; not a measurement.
{"formula": "Er2Sn2O7", "space_group": "Fd-3m", "property": "lattice thermal conductivity", "of": {"temperature_K": 600}, "method": {"name": "the phonons' Boltzmann equation with three-phonon, four-phonon and isotope scattering, and wave-like tunnelling between branches, on forces from r²SCAN", "program": "Our DFT code, phono3py 4.13 and FourPhonon 1.3, with our own scripts for the force constants", "known_error": "In our tests near 300 K, some in PBEsol, crystals that were too anharmonic for this method or had imaginary modes came out at 0.3 to 4 times the measured value."}, "notes": ["The crystal is taken as perfectly ordered, and any mixing of its elements on one kind of site, as in a solid solution, would usually lower the conductivity, and greatly if their masses differ widely.", "Wavevectors q are in the reciprocal axes of the conventional cell.", "Our tests of these vibrations against measurement had no crystal with a partly filled 4f shell in the core.", "The values leave out spin–orbit coupling.", "The remaining notes are on the crystal's structure and ground state.", "Er is calculated as trivalent, with its 4f electrons held in the core, so their moment and levels are left out. Its PAW file is pslibrary's, regenerated with an added f projector that was set by agreement with VASP.", "The gap in r²SCAN is usually too narrow, but the 4f levels that are left out, above all Pr's and Tb's, can really lie inside a wide gap, and make the real one narrower still.", "The ground state's values with spin–orbit coupling are our DFT code's without it, plus the changes that VASP finds in r²SCAN, since our DFT code can't add it with our PAW files that hold 4f electrons in the core."], "caution": "Some of these results are doubtful; see the notes after them.", "structure": {"origin_choice": 2, "cell": {"a": 10.328}, "sites": [["Er", "16c", 0, 0, 0], ["Sn", "16d", 0.5, 0.5, 0.5], ["O", "8a", 0.125, 0.125, 0.125], ["O", "48f", 0.4105, 0.125, 0.125]], "relaxed_in": "r²SCAN", "starting_structure": "a calculated one from the Materials Project"}, "values": {"conductivity_W_per_m_K": null}, "ground_state": {"method": "r²SCAN", "program": "our DFT code", "energy_above_hull_meV_per_atom": 0, "magnetic_order_without_4f_moments": "none"}, "notes_on_the_results": {"notes": ["The conductivity isn't settled, since at 600 K the calculated widths of its phonons are on average 9.1% of their frequencies, and we trust this perturbation theory only up to 8%. The fitted force constants give no imaginary phonon.", "The solution itself came to 1.71 W/(m K), as a mean over directions. That and the figures below may be far off, and count as no values. In our tests, crystals that were too anharmonic mostly came out at 0.4 to 0.9 times their measured conductivities, but CuI at 4 times. The force constants were fitted to the forces in 32 randomly displaced supercells, with Born charges found by perturbation theory in our DFT code with r²SCAN.", "The heat capacity is 3.08 MJ/(m³ K). In displacements as large as classical thermal motion's, the cubic forces are 19% of the harmonic ones. The strongest bonds set that figure, which says little of a loosely held atom. Over all the modes, most of which carry little heat, the phonons' widths are on average 9.1% of their frequencies. Four-phonon collisions make 29% of the scattering of those that carry the heat.", "Half of the heat is carried by phonons below 50 cm⁻¹, and nine tenths below 393, in a spectrum that reaches 777. Half is carried by free paths of over 8.3 nm, in modes that hold 0.46% of the heat capacity. Half is carried by phonons that are faster than 3.1 km/s, and half by those that live longer than 2.9 ps. These medians follow whichever modes still carry the heat, so more scattering can raise them.", "By frequency, in steps of 100 cm⁻¹ from zero, the shares of the heat are 68, 12, 8, 3, 1, 1 and 5%, with 2% above 700. By branch, counted from the lowest at each wavevector, the first 6 carry 23, 24, 11, 1, 1 and 9%, and the other 60 together 32%.", "These are the 8 modes with the largest shares of the heat on this mesh of 343 wavevectors, each with its number of equivalent wavevectors, its frequency, speed and lifetime, and their joint share: branch 1 at q = (1/7, 1/7, 1/7), ×8, 29 cm⁻¹, 3.4 km/s, 17 ps, 12.1%; branch 2 at q = (1/7, 1/7, 1/7), ×8, 29 cm⁻¹, 3.4 km/s, 17 ps, 12.1%; branch 3 at q = (1/7, 1/7, 1/7), ×8, 49 cm⁻¹, 5.9 km/s, 3.3 ps, 7.3%; branch 6 at q = (3/7, 1/7, 1/7), ×24, 88 cm⁻¹, 4.4 km/s, 1.5 ps, 4.1%; branch 1 at q = (2/7, 0, 0), ×6, 31 cm⁻¹, 3.2 km/s, 8.3 ps, 3.8%; branch 2 at q = (2/7, 0, 0), ×6, 31 cm⁻¹, 3.2 km/s, 8.3 ps, 3.8%; branch 2 at q = (3/7, 1/7, 1/7), ×24, 51 cm⁻¹, 2.7 km/s, 3.3 ps, 3.3%; branch 2 at q = (2/7, 2/7, 0), ×12, 45 cm⁻¹, 2.7 km/s, 5.9 ps, 3.3%. The modes nearest Γ also stand for the longer waves that the mesh misses, so their shares, and those of the lowest frequencies, depend on the mesh. The four-phonon rates are sampled at random, so the lifetime and share of a mode that is scattered mostly that way can be far off.", "It would be 35% higher without four-phonon scattering, the same with one isotope of each element, and the same by relaxation times. Tunnelling between modes gives 42% of it, or 0.72 W/(m K), which is left out of the shares of the heat above. Our own correction for the longest sound waves, which phono3py's mesh samples poorly, gives 11% of the conductivity. In grains of 100 nm, whose walls scatter every phonon, it is 1.54 W/(m K), or 90% as much. That includes 0.72 W/(m K) of tunnelling, which was calculated again with the walls' scattering added to the modes' widths. Of the heat in those grains, tunnelling aside, half is carried below 72 cm⁻¹ and nine tenths below 439, and the lowest three branches carry 50%. Tunnelling isn't calculated again for the mean values without four-phonon scattering and with one isotope of each element, but is held at 0.72 W/(m K).", "By the fitted force constants, the lowest optical mode at Γ is 59 cm⁻¹, with 99% of its kinetic energy on Er; and the lowest mode of the waves that double the cell, at L, is 60 cm⁻¹, moving the atoms mostly across the wavevector, with 100% of its kinetic energy on Er. A mode can be low because its atoms are heavy, so these shares needn't show which atom is held most loosely.", "At 600 K its phonons are strongly damped. Heat then also shifts their frequencies, which is left out, and can change the value by a third or more. The 4f levels of Er, which scatter phonons and hold heat in a real crystal, are left out.", "A separate calculation of its harmonic spectrum, by frozen waves, found no imaginary mode at its own wavevectors."]}, "run_times": {"this_property": ["Drawing of randomly displaced supercells: 2 s on 4 vCPUs (AMD EPYC).", "Our DFT code, r²SCAN single point, 24 runs: from 10 s (88 atoms, 4 k-points) to 29 s (110 atoms, 2×2×2 k-mesh) on 16 vCPUs (AMD EPYC), summing to 6.1 min.", "Our DFT code, r²SCAN single point, 12 runs: from 20 s to 26 s (both of those: 88 atoms, 2 k-points) on 4 vCPUs (AMD EPYC), summing to 4.6 min.", "Our DFT code, r²SCAN DFPT permittivity and Born charges with their ground state (22 atoms, 4×4×4 k-mesh, 4×4×4 k-mesh for the field's response in a reduced basis): 2.1 min on 16 vCPUs (AMD EPYC).", "phono3py and FourPhonon, phonon Boltzmann transport with three-phonon scattering and randomly sampled four-phonon processes, after a fit of force constants to given forces (22 atoms, 343 three-phonon q-points): 96 s on 16 vCPUs (AMD EPYC).", "Together these used 2.9 vCPU-hours."]}}